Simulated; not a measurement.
{"formula": "AgCrZrS4", "space_group": "P2/m", "property": "band gap", "method": {"name": "HSE06, without phonons or spin–orbit coupling", "program": "dft", "known_error": "In our tests on 44 magnetic insulators of 3d metals, HSE06 missed the measured gap, mostly an edge of absorption, by 0.7 eV on average, and was usually too wide."}, "notes": ["Whether the gap is direct is judged in the zone of the magnetic cell, which is twice as large as the crystal's primitive cell and folds its bands.", "HSE06 can open a false gap in a magnetic chalcogenide, pnictide or intermetallic compound of V, Cr, Fe, Co or Ni that is really a metal, or make a real gap far too wide: in one of our tests three times the measured one.", "The remaining notes are on the crystal's structure and ground state.", "r²SCAN can choose the wrong magnetic order, or give one to a crystal that really has none."], "caution": "The crystal's structure or ground state is in some doubt; see the notes after the results.", "structure": {"cell": {"a": 6.148, "b": 3.624, "c": 12.825, "beta": 87.83}, "sites": [["Ag", "1a", 0, 0, 0], ["Ag", "1h", 0.5, 0.5, 0.5], ["Cr", "2m", 0.0293, 0, 0.7457], ["Zr", "2n", 0.5124, 0.5, 0.7536], ["S", "2m", 0.2932, 0, 0.3596], ["S", "2m", 0.3368, 0, 0.8664], ["S", "2n", 0.1329, 0.5, 0.1473], ["S", "2n", 0.1836, 0.5, 0.6392]], "relaxed_in": "r²SCAN", "starting_structure": "a calculated one from the Materials Project"}, "values": {"band_gap_eV": 1.42, "gap_type": "indirect", "least_direct_gap_eV": 1.48}, "ground_state": {"method": "r²SCAN", "program": "dft", "energy_above_hull_meV_per_atom": 33, "band_gap_eV": 0.9, "magnetic_order": "antiferromagnetic"}, "notes_on_the_results": {"notes": ["The remaining notes are on the crystal's structure and ground state.", "Another structure of this formula, one from the Materials Project in space group Imma, lies 27 meV per atom below the crystal."]}, "run_times": {"this_property": ["HSE06 single point with band energies (28 atoms, 18 k-points, bands at 9 k-points, spin-polarised): 61 s on 32 vCPUs (AMD EPYC)."]}}